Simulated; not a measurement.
{"formula": "CoMnO4", "space_group": "Pmc2_1", "property": "dielectric response", "method": {"name": "r²SCAN+U+rVV10 (U = 2.3 eV on Co and 1.7 eV on Mn) finite displacements for the vibrations and the Born charges, by forces and Berry phases, and HSE06 perturbation theory for the electronic permittivity, at 0 K, in its magnetic order", "program": "dft", "known_error": "In our tests of this method on magnetic insulators in which HSE06 gave a value, most of them with a U, the electronic permittivity was typically 5% from the measured one (12 crystals, whose mean errors reached 10%), and the static one typically 7% (15, many measured at room temperature, whose mean errors reached 21%), but no tested crystal was made of layers or chains."}, "notes": ["Perturbation theory here doesn't take r²SCAN with spin, so the electronic permittivity is HSE06's, on the same structure.", "The indices and the reflectance, at normal incidence, hold well below the gap and above the vibrations, and the polarisability is by Clausius and Mossotti's relation. A single permittivity is a mean over directions, and the single index and the reflectance follow from the mean electronic permittivity. The principal indices are listed lowest first, and the birefringence is their spread.", "Tensors have x along a and y in the plane of a and b, and a Born tensor is that of the atom at its site's listed position, with a row for each direction of the field. An element's sites are numbered in the structure's order.", "The listed frequencies are harmonic, at Γ and transverse, with each degenerate set given once. Stability away from Γ wasn't calculated.", "The static permittivity is for a cell that keeps its shape, so it leaves out any part from a piezoelectric strain.", "The remaining notes are on the crystal's structure and ground state.", "In our tests on oxides, the gap in r²SCAN with a U missed measured ones by 0.5 eV on average, and was about as often too wide as too narrow.", "r²SCAN+U+rVV10 can choose the wrong magnetic order, or give one to a crystal that really has none."], "caution": "Some of these results are doubtful; see the notes after them.", "values": {"static_permittivity": 13.1, "electronic_permittivity": 7.4, "ionic_permittivity": 5.68, "refractive_index": 2.72, "principal_refractive_indices": [1.785, 3.066, 3.1], "birefringence": 1.315, "reflectance_below_the_gap": 0.214, "electronic_polarisability_Å3_per_formula_unit": 9.92, "static_permittivity_tensor": [[18.0, 0, 0], [0, 17.8, 0], [0, 0, 3.46]], "electronic_permittivity_tensor": [[9.61, 0, 0], [0, 9.4, 0], [0, 0, 3.19]], "born_charges_e": [{"site": "Co", "mean": 3.4, "tensor": [[4.85, 0, 0], [0, 4.35, 0.17], [0, 0.07, 1.0]]}, {"site": "Mn", "mean": 4.38, "tensor": [[5.63, 0, 0], [0, 6.29, 0.17], [0, 0.07, 1.21]]}, {"site": "O1", "mean": -1.99, "tensor": [[-2.58, 0, 0], [0, -2.81, -0.13], [0, 0.01, -0.57]]}, {"site": "O2", "mean": -2.03, "tensor": [[-2.61, 0, 0], [0, -2.88, 0.13], [0, -0.04, -0.62]]}, {"site": "O3", "mean": -1.87, "tensor": [[-2.66, 0, 0], [0, -2.47, -0.13], [0, 0.03, -0.48]]}, {"site": "O4", "mean": -1.88, "tensor": [[-2.62, 0, 0], [0, -2.48, -0.12], [0, 0.02, -0.54]]}], "infrared_active_frequencies_cm-1": [38, 78, 201, 209, 280, 407, 409, 423, 453, 462, 503, 519, 524, 525, 528, 531, 545, 561, 564, 572, 582, 597, 610, 618, 621, 630, 636], "permittivity_that_each_adds": [0.0, 0.0, 0.02, 0.0, 0.28, 0.21, 0.0, 0.0, 0.0, 0.0, 0.97, 1.87, 0.0, 0.0, 0.0, 0.02, 1.54, 0.67, 0.0, 0.0, 0.0, 0.07, 0.0, 0.0, 0.0, 0.01, 0.0], "other_optical_frequencies_cm-1": [40, 279, 427, 497, 523, 545], "highest_polar_longitudinal_frequency_cm-1": 724}, "structure": {"cell": {"a": 2.845, "b": 4.896, "c": 8.76}, "sites": [["Co", "2a", 0, 0.1686, 0], ["Mn", "2b", 0.5, 0.3313, 0.5002], ["O", "2a", 0, 0.162, 0.3923], ["O", "2a", 0, 0.4992, 0.1081], ["O", "2b", 0.5, 0.0054, 0.107], ["O", "2b", 0.5, 0.3321, 0.8929]], "relaxed_in": "r²SCAN+U+rVV10 (U = 2.3 eV on Co and 1.7 eV on Mn)", "starting_structure": "a calculated one from the Materials Project"}, "ground_state": {"method": "r²SCAN+U+rVV10", "program": "dft", "energy_above_hull_meV_per_atom": 145, "magnetic_order": "ferromagnetic"}, "notes_on_the_results": {"notes": ["Light that passes straight through the layers has indices of 3.066 and 3.100, which differ by 0.034.", "For a field straight across the layers the static permittivity is 3.46. Of the 5.68 that the ions add to the mean permittivity, 1.87 comes from the vibration at 519 cm⁻¹ (kinetic energy 72% O, 17% Mn and 11% Co), 1.54 from that at 545 cm⁻¹ (68% O and 31% Co) and 0.97 from that at 503 cm⁻¹ (83% O and 17% Mn). The lowest vibration that adds 0.1 or more is at 280 cm⁻¹ (51% Mn, 35% Co and 14% O), and adds 0.28. The polar vibrations' mean frequency, weighted by what each adds and taken over inverse squares, is 493 cm⁻¹.", "The lowest optical vibration's kinetic energy is 35% O, 34% Co and 31% Mn, and the highest one's 65% O, 22% Mn and 14% Co.", "Where the gap without exact exchange is narrow or closed, as it is here, HSE06's electronic permittivity can be far off.", "For comparison, the crystal was relaxed again and calculated wholly in PBEsol, with a U of 3.32 eV on Co and 3.9 eV on Mn, without dispersion forces. Its volume there is 12.9% larger. Its gap on the k-mesh is then 1.26 eV. That gives a mean electronic permittivity of 7.42 and a static one of 11.9, with the lowest vibration at 13 cm⁻¹. That relaxation, and any run in PBEsol with phonons or Berry phases, count in this record's times, but not in its values.", "The remaining notes are on the crystal's structure and ground state.", "The crystal's relaxation moved far from the starting structure.", "The crystal's relaxation began in space group P2_1 with 12 atoms in the primitive cell, and ended within 0.03 Å of the higher symmetry of space group Pmc2_1.", "Another structure of this formula, one from the Materials Project in space group Cmmm, lies 53 meV per atom below the crystal."]}, "run_times": {"this_property": ["r²SCAN+U+rVV10 finite-difference Γ-point phonons with their ground state (12 atoms, 112 k-points, spin-polarised): 4.6 min on 16 vCPUs (AMD EPYC).", "r²SCAN+U+rVV10 single point with Berry-phase polarisation, 25 runs (12 atoms, 240 k-points, spin-polarised): 12 to 33 s each on 16 vCPUs (AMD EPYC), summing to 8.8 min.", "HSE06 single point (12 atoms, 36 k-points, spin-polarised): 2.7 min on 16 vCPUs (AMD EPYC).", "HSE06 DFPT permittivity and Born charges with their ground state (12 atoms, 36 k-points, further k-points of its own for the field's response, spin-polarised): 3.0 min on 16 vCPUs (AMD EPYC).", "PBEsol+U single point, 4 runs (12 atoms, spin-polarised): from 7 s (48 k-points, light settings) to 17 s (72 k-points) on 4 vCPUs (AMD EPYC), summing to 44 s.", "PBEsol+U search for the lowest filling of the orbitals, 2 runs (12 atoms, 30 k-points, spin-polarised, light settings): 11 to 72 s each on 4 vCPUs (AMD EPYC).", "PBEsol+U relaxation, 2 runs (12 atoms, spin-polarised): 14 s (64 k-points, 2 steps) and 39 s (72 k-points, 9 steps) on 4 vCPUs (AMD EPYC).", "PBEsol+U relaxation (12 atoms, 288 k-points, spin-polarised, 2 steps): 18 s on 16 vCPUs (AMD EPYC).", "PBEsol+U single point with band energies (12 atoms, 288 k-points, bands at 99 k-points, spin-polarised): 19 s on 16 vCPUs (AMD EPYC).", "PBEsol+U single point with band energies, 2 runs (12 atoms, 288 k-points, spin-polarised): 25 s (bands at 15 k-points) and 29 s (bands at 30 k-points) on 4 vCPUs (AMD EPYC).", "PBEsol+U DFPT Γ-point phonons, permittivity and Born charges with their ground state (12 atoms, 160 k-points, 640-point k-mesh for the field's response in a reduced basis, 1,440-point k-mesh for the sum of the electric susceptibility, spin-polarised): 11 min on 16 vCPUs (AMD EPYC).", "Together these used 8.4 vCPU-hours."]}}